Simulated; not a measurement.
{"formula": "MnGeF6", "space_group": "R-3", "property": "orbital make-up of the electronic states", "method": {"name": "r²SCAN+U (U = 1.7 eV on Mn), with Löwdin's projections of the states", "program": "our DFT code", "known_error": "In our tests on eleven compounds of Cr to Ni, VASP's U, which acts on other orbitals than our DFT code's, gave the d states 1 to 9 points more of the valence edge, in one made the lowest empty state another band's, and moved the d states' centre up by up to 0.4 eV and the anion's p down by up to 0.6 in the five where those were compared, while another choice of orbitals often changes a share by 10 to 60% of itself."}, "notes": ["Our DFT code projects the states on free atoms' orbitals, made orthogonal by Löwdin's method, and our own script averages over energy, so counts and shares are approximate.", "A shell's centre is the mean energy of the middle 80% of its filled states, over all its element's atoms, and its marks are the means around their 10% and 90% points. Its count includes its share of the bonds, so a formally empty shell has one too.", "What a shell has below the lowest energy that is counted, as in the 2s bands of N, O and F, is left out, so its count can be short.", "Energies are from the valence-band top, and states are counted down to −12 eV, or −17 for Ge 4s. A shell may have gaps between its marks, so its centre is a mean and needn't be a level. Weight in a distant band can pull a mark far out, and the centre too.", "The U lowers the filled states of the shell that it acts on and raises the empty ones, so these figures depend on its size.", "The shares of the highest filled and the lowest empty state are means over any states that are degenerate with them. Those within 0.3 eV can differ, since a flatter band nearby can outweigh that state.", "The remaining notes are on the crystal's structure and ground state.", "In our tests on five chlorides and bromides, the gap in r²SCAN with a U was up to 1.5 eV too narrow. We have tested no fluoride, whose gap may be several eV too narrow.", "r²SCAN+U can choose the wrong magnetic order, or give one to a crystal that really has none."], "caution": "Some of these results are doubtful; see the notes after them.", "structure": {"cell": {"a": 5.083, "c": 13.656}, "sites": [["Mn", "3a", 0, 0, 0], ["Ge", "3b", 0, 0, 0.5], ["F", "18f", 0.0312, 0.3927, 0.243]], "relaxed_in": "r²SCAN+U (U = 1.7 eV on Mn)", "starting_structure": "a calculated one from the Alexandria database"}, "values": {"filled_shells": {"Mn 3d": {"electrons_per_atom": 5.1, "centre_eV": -1.4, "lower_mark_eV": -4.7, "upper_mark_eV": -0.2}, "Ge 4s": {"electrons_per_atom": 0.5, "centre_eV": -9.17, "lower_mark_eV": -9.3, "upper_mark_eV": -8.4}, "Ge 4p": {"electrons_per_atom": 0.7, "centre_eV": -6.35, "lower_mark_eV": -6.8, "upper_mark_eV": -4.4}, "F 2p": {"electrons_per_atom": 5.6, "centre_eV": -4.18, "lower_mark_eV": -6.8, "upper_mark_eV": -2.9}}, "shares_within_0.3_eV_of_the_valence_band_top_percent": {"Mn 3d": 74, "F 2p": 23, "the rest": 3}, "shares_within_0.3_eV_of_the_conduction_band_bottom_percent": {"Ge 4s": 34, "F 2p": 12, "Ge 4p": 1, "the rest": 53}, "shares_of_the_highest_filled_state_percent": {"Mn 3d": 72, "F 2p": 26, "the rest": 2}, "shares_of_the_lowest_empty_state_percent": {"Ge 4s": 32, "F 2p": 11, "the rest": 57}}, "ground_state": {"method": "r²SCAN+U", "program": "our DFT code", "energy_above_hull_meV_per_atom": 0, "magnetic_order": "antiferromagnetic"}, "notes_on_the_results": {"notes": ["The rest of the states lies in shells that aren't named, such as most elements' outer s, or in no orbital, as between the atoms. At the conduction-band bottom it is so large that the named shells are a poor description. Most metals' empty p shells aren't projected on, so their neighbours' counts and shares take in part of that weight."]}, "run_times": {"this_property": ["Our DFT code, r²SCAN+U single point with density of states (16 atoms, 100 k-points, 968-point k-mesh for the density of states, spin-polarised): 46 s on 16 vCPUs (AMD EPYC)."]}}